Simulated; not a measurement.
{"formula": "Ta4Cu2N", "space_group": "Fd-3m", "property": "electric field gradients and quadrupole couplings", "method": {"name": "r²SCAN", "program": "dft", "known_error": "In our tests on 74 crystals, 83 quadrupole couplings of various elements lay typically 10% from the measured ones, and within 25% four times in five, though small ones can be far off."}, "notes": ["The gradients are for atoms at rest. Vzz is the tensor's principal value of largest size. A coupling is the size of eQVzz/h, for the isotope's tabulated quadrupole moment Q (Stone, IAEA, INDC(NDS)-0833, 2021). A site's number counts its element's sites in the structure's order.", "Spin–orbit coupling is left out, which can move the gradients at and beside Ta. In our tests it moved some heavy elements' by next to nothing, and Bi's in Bi₂Se₃ by over half."], "caution": "Some of these results are doubtful; see the notes after them.", "structure": {"origin_choice": 2, "cell": {"a": 11.612}, "sites": [["Ta", "16c", 0, 0, 0], ["Ta", "48f", 0.4376, 0.125, 0.125], ["Cu", "32e", 0.2093, 0.2093, 0.2093], ["N", "16d", 0.5, 0.5, 0.5]], "relaxed_in": "r²SCAN", "starting_structure": "a guess, made by putting other elements into another crystal's structure, and relaxing or resizing it with learned potentials"}, "values": {"sites": {"Ta1": {"Vzz_1e21_V_per_m2": 18.6, "asymmetry": 0.0, "isotope": "181Ta", "quadrupole_coupling_size_MHz": 1426, "highest_NQR_line_MHz": 306}, "Ta2": {"Vzz_1e21_V_per_m2": -4.2, "asymmetry": 0.53, "isotope": "181Ta", "quadrupole_coupling_size_MHz": 322, "highest_NQR_line_MHz": 66.9}, "Cu": {"Vzz_1e21_V_per_m2": 1.18, "asymmetry": 0.0, "Vzz_axis": "along ⟨111⟩", "isotope": "63Cu", "quadrupole_coupling_size_MHz": 6.25, "highest_NQR_line_MHz": 3.13}, "N": {"Vzz_1e21_V_per_m2": -0.2, "asymmetry": 0.0, "isotope": "14N", "quadrupole_coupling_size_MHz": 0.097, "highest_NQR_line_MHz": 0.073}}}, "ground_state": {"method": "r²SCAN", "program": "dft", "energy_above_hull_meV_per_atom": 0, "magnetic_order": "none"}, "notes_on_the_results": {"notes": ["Among the atoms of Cu, Vzz lies along 4 different directions.", "By Löwdin's projections, Cu's d orbitals hold 9.58 electrons, and dxy + dx²−y² − (dxz + dyz)/2 − dz² is −0.04, with z along the axis of Vzz. These counts move charge from anions to cations, so they compare only between sites with like neighbours, and to about 0.03 electron. A positive imbalance makes Vzz more positive, but uneven p orbitals, which aren't counted, often outweigh it.", "At Ta1, Ta2 and N, a coarser mesh of k-points may change the gradient by up to a quarter, or by 0.04 × 10²¹ V/m² where it is small."]}, "run_times": {"this_property": ["r²SCAN single point with electric field gradients (28 atoms, 7×7×7 k-mesh): 19 s on 16 vCPUs (Intel Xeon).", "r²SCAN single point with electric field gradients (28 atoms, 5×5×5 k-mesh): 40 s on 4 vCPUs (Intel Xeon).", "r²SCAN single point (28 atoms, 6×6×6 k-mesh): 89 s on 4 vCPUs (Intel Xeon).", "Together these used 14 vCPU-minutes."]}}